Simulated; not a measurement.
{"formula": "Sr3FeMoO7", "space_group": "I4mm", "property": "piezoelectric response", "method": {"name": "r²SCAN+U (U = 2.5 eV on Fe and 2.7 eV on Mo), from the Berry phases and stresses of strained cells, the Born charges and the vibrations at Γ, at 0 K, with those charges from Berry phases, and with the electronic permittivity in PBEsol+U (U = 3.5 eV on Fe and 4.38 eV on Mo), in its magnetic order and averaged over that order's domains", "program": "dft", "known_error": "In our tests of r²SCAN on three crystals like wurtzite, d₃₃ was 2 to 20% from the measured one, and a soft crystal's coefficients, or those whose electrons' and atoms' parts largely cancel, can be much further off; none of those tests was on a magnet."}, "notes": ["The coefficients are the independent ones of one structural domain, in Voigt's notation, with x along a and y in the plane of a and b. e is for a held strain, and d for a free crystal. Both change sign in the inverted crystal.", "The remaining notes are on the crystal's structure and ground state.", "The gap in r²SCAN+U may be too narrow, but a U on Mo or W can also open a gap in a crystal that is really a metal.", "r²SCAN+U can choose the wrong magnetic order, or give one to a crystal that really has none."], "values": {"largest_longitudinal_e_C_per_m2": 1.51, "largest_longitudinal_d_pC_per_N": 15.3, "largest_shear_d_pC_per_N": 41.6, "size_of_hydrostatic_d_pC_per_N": 4.7, "largest_longitudinal_g_mV_m_per_N": 55.4, "largest_thickness_coupling_k2_percent": 5.6, "largest_shear_thickness_coupling_k2_percent": null, "largest_clamped_film_e31f_C_per_m2": 2.82, "largest_harvesting_figure_GPa": 12.8, "e_C_per_m2": {"e15": 2.22, "e31": 0.0, "e33": -1.29}, "d_pC_per_N": {"d15": 41.6, "d31": 2.3, "d33": -9.2}, "elastic_constants_GPa": {"C11": 259, "C12": 78.9, "C13": 83.0, "C33": 180, "C44": 53.4, "C66": 76.6}}, "structure": {"cell": {"a": 3.968, "c": 20.563}, "sites": [["Sr", "2a", 0, 0, 0], ["Sr", "2a", 0, 0, 0.1684], ["Sr", "2a", 0, 0, 0.3666], ["Fe", "2a", 0, 0, 0.5765], ["Mo", "2a", 0, 0, 0.7786], ["O", "2a", 0, 0, 0.4817], ["O", "2a", 0, 0, 0.6897], ["O", "2a", 0, 0, 0.8737], ["O", "4b", 0, 0.5, 0.0875], ["O", "4b", 0, 0.5, 0.2818]], "relaxed_in": "r²SCAN+U (U = 2.5 eV on Fe and 2.7 eV on Mo)", "starting_structure": "a calculated one from the Materials Project"}, "ground_state": {"method": "r²SCAN+U", "program": "dft", "energy_above_hull_meV_per_atom": 6, "magnetic_order": "antiferromagnetic"}, "notes_on_the_results": {"notes": ["Perturbation theory here doesn't take r²SCAN with spin, so the electronic permittivity, on which k² and g rest in part, is PBEsol+U's. HSE06 gave no electronic permittivity. The response to a field didn't converge with the k-points of our usual mesh, and no finer one was run. So PBEsol stood in for HSE06, with a U of 3.5 eV on Fe and 4.38 eV on Mo. In our tests PBEsol+U's value was 8 to 34% above HSE06's in seven magnets, and 81% in one with a narrow gap, so it doesn't compare well with another crystal's in HSE06.", "The longitudinal e is largest in size along any direction 59° from c, at +1.51 C/m². Of that, −0.04 comes from the electrons with the atoms held, and +1.55 from the atoms' shifts, to which the vibration at 42 cm⁻¹ (42% Sr, 27% Mo and 23% O, by kinetic energy) gives +1.37.", "A plate's most nearly longitudinal thickness vibration has a coupling k² of up to 5.6%, with the plate's normal along c. Along it, the static permittivity with the cell held is 17.5, and the stiffness against stretching is 180 GPa. A shear thickness vibration's k² is too unsure to count as a result, since a small error in the forces would change it by more than a quarter.", "In a film that its substrate holds in the plane, the transverse coefficient e₃₁,f, which is the charge on its faces for a stretch in the plane, is up to 2.82 C/m² in size, with the film's normal along any direction 55° from c. With that normal, e₃₁,f is −2.82 C/m² for a stretch along (x, y, z) = (−0.58, 0.00, 0.82) if the normal lies between x and z, against −0.60 for one across that. Of the −2.82, +0.06 comes from the electrons with the atoms held, and −2.88 from the atoms' shifts, to which the vibration at 42 cm⁻¹ (42% Sr, 27% Mo and 23% O, by kinetic energy) gives −1.98. The harvesting figure e₃₁,f²/ε is up to 12.8 GPa, with the normal along (x, y, z) = (0.74, 0.00, 0.67), where e₃₁,f is 2.71 C/m² in size and the film's relative permittivity is 65.2.", "In size, the largest longitudinal d is 15.3 pC/N, along any direction 58° from c. The largest voltage coefficient g of a plate with electrodes on its faces, which is d over the free crystal's permittivity, both along its normal, is 55.4 mV m/N, along c. The largest shear coefficient of any cut is 41.6 pC/N in size, with the field along any direction normal to c, and the shear in a plane that contains the field. The hydrostatic coefficient, which is the polarisation that an equal pressure on all sides gives, is 4.7 pC/N in size. For a field along the polar axis, in whichever sense gives the larger result, the least of the three principal strain coefficients is −2.3 pC/N.", "Those oversensitive figures came out as follows: the shear k² 9.2%.", "For comparison, the crystal was relaxed again and calculated wholly in PBEsol, with a U of 3.5 eV on Fe and 4.38 eV on Mo. Its volume there is 1.4% smaller. Its gap on the k-mesh is then 1.00 eV. That gives a largest longitudinal e of 1.78 C/m² and d of 20.9 pC/N, though a small error in the forces would change that d by more than a quarter. That relaxation, and any run in PBEsol with phonons or Berry phases, count in this record's times, but not in its values."]}, "run_times": {"this_property": ["r²SCAN+U finite-difference Γ-point phonons with their ground state, 2 runs (24 atoms, spin-polarised): 27 min (64 k-points) and 85 min (280 k-points) on 16 vCPUs (Intel Xeon).", "r²SCAN+U single point with Berry-phase polarisation, 38 runs (24 atoms, spin-polarised): from 60 s to 4.6 min (both of those: 7×7×7 k-mesh) on 16 vCPUs, summing to 86 min.", "HSE06 single point (24 atoms, 32 k-points, spin-polarised): 5.5 min on 16 vCPUs (Intel Xeon).", "HSE06 DFPT permittivity and Born charges with their ground state (24 atoms, 32 k-points, spin-polarised): 45 min on 32 vCPUs (Intel Xeon).", "PBEsol+U single point, 6 runs (24 atoms, spin-polarised): from 10 s (24 k-points, light settings) to 27 s (32 k-points) on 4 vCPUs, summing to 97 s.", "PBEsol+U single point, 2 runs (24 atoms, 128 k-points, spin-polarised): 19 to 23 s each on 16 vCPUs.", "PBEsol+U search for the lowest filling of the orbitals, 3 runs (24 atoms, 15 k-points, spin-polarised, light settings): 10 s to 1.8 min each on 4 vCPUs, summing to 2.4 min.", "PBEsol+U single point with band energies, 4 runs (24 atoms, 128 k-points, spin-polarised): from 29 s (bands at 32 k-points) to 51 s (bands at 80 k-points) on 16 vCPUs, summing to 2.7 min.", "PBEsol+U DFPT permittivity and Born charges with their ground state (24 atoms, 64 k-points, further k-points of its own for the field's response, spin-polarised): 79 s on 16 vCPUs (Intel Xeon).", "PBEsol+U relaxation (24 atoms, 32 k-points, spin-polarised, 7 steps): 17 s on 16 vCPUs (AMD EPYC).", "PBEsol+U DFPT Γ-point phonons, permittivity and Born charges with their ground state (24 atoms, 64 k-points, further k-points of its own for the field's response, spin-polarised): 4.4 min on 16 vCPUs (Intel Xeon).", "PBEsol+U DFPT Γ-point phonons with their ground state (24 atoms, 280 k-points, spin-polarised): 14 min on 16 vCPUs (Intel Xeon).", "PBEsol+U single point with Berry-phase polarisation, 7 runs (24 atoms, 6×6×6 k-mesh, spin-polarised): 37 to 73 s each on 16 vCPUs (Intel Xeon), summing to 5.5 min.", "Together these used 86 vCPU-hours."]}}